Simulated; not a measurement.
{"material": "amorphous As₁₁Te₅₉Se₃₀", "nominal_atomic_percent": {"As": 11.0, "Se": 30.0, "Te": 59.0}, "how_its_cells_were_made": "A learned potential (a NEP) cooled 6 melts of about 100 atoms (starting temperature 1200 K) at 0.7 K/ps, under 0.3 GPa, and another, PET-MAD, annealed them. VASP, in r²SCAN+rVV10 without spin, then relaxed each glass's atoms and volume at 0 K. The melts were cooled under a load, which was chosen to bring six trial glasses near their measured densities. So fast a quench leaves more disorder than a real glass has, and the composition may really crystallise or unmix.", "cell": "Number 3 of 6. One cell's values scatter about the glass's.", "atoms_in_the_cell": {"As": 10, "Se": 29, "Te": 57}, "structure": {"method": "A learned potential's quench, last relaxed in r²SCAN+rVV10 by our DFT code.", "cubic_cell_side_angstrom": 14.885, "positions_angstrom": {"As": [[0.21, 0.68, 0.68], [5.37, 11.97, 9.93], [11.43, 6.0, 8.28], [9.82, 3.44, 10.38], [9.17, 1.68, 5.47], [6.31, 11.05, 3.75], [12.28, 5.8, 11.78], [1.28, 5.69, 13.18], [1.96, 2.24, 13.19], [1.29, 13.31, 3.37]], "Se": [[3.04, 7.33, 12.66], [2.51, 0.55, 14.87], [2.53, 4.05, 14.61], [6.16, 10.74, 1.39], [0.02, 7.58, 11.35], [11.09, 7.85, 9.76], [1.53, 4.42, 11.07], [11.34, 11.73, 13.35], [2.31, 13.68, 5.57], [10.98, 3.27, 5.53], [10.37, 6.92, 4.64], [9.9, 5.13, 12.06], [10.58, 14.62, 5.37], [9.33, 4.74, 8.34], [4.27, 10.59, 11.57], [13.57, 14.13, 7.28], [6.84, 13.73, 6.13], [0.64, 0.75, 3.04], [14.42, 13.24, 0.34], [14.15, 7.62, 4.39], [14.44, 3.67, 3.98], [7.54, 2.73, 10.96], [12.8, 4.61, 9.74], [1.99, 6.08, 8.27], [3.92, 11.01, 4.29], [14.16, 12.3, 4.13], [3.5, 13.31, 9.11], [11.13, 2.22, 1.77], [2.71, 5.24, 4.59]], "Te": [[13.65, 5.47, 5.57], [1.36, 14.32, 10.8], [13.9, 9.09, 13.11], [9.28, 0.24, 8.79], [8.25, 1.66, 2.94], [5.72, 1.38, 4.2], [9.22, 13.39, 3.41], [8.0, 11.56, 7.26], [8.15, 12.37, 0.58], [6.62, 8.48, 4.53], [5.36, 4.39, 7.71], [12.43, 1.89, 3.83], [1.36, 11.63, 9.95], [7.16, 3.81, 0.5], [2.33, 7.46, 6.03], [4.19, 1.62, 11.88], [10.51, 10.93, 3.7], [12.77, 0.7, 9.16], [12.19, 10.09, 6.52], [12.51, 13.19, 2.13], [13.67, 8.89, 8.71], [0.76, 0.59, 6.43], [9.34, 13.93, 11.22], [8.98, 7.96, 13.88], [6.71, 5.63, 13.4], [7.78, 7.89, 1.77], [9.24, 9.09, 5.67], [3.14, 8.92, 3.15], [14.42, 7.55, 0.52], [12.61, 5.39, 0.53], [10.41, 10.11, 0.24], [4.91, 10.42, 7.78], [8.33, 10.25, 10.66], [8.63, 1.31, 12.78], [6.8, 4.53, 5.35], [2.57, 12.33, 14.78], [6.72, 9.3, 12.67], [4.89, 5.32, 3.4], [1.2, 10.04, 7.52], [1.33, 3.78, 7.59], [10.74, 13.94, 14.58], [8.14, 7.92, 9.13], [2.22, 9.68, 0.52], [3.74, 2.2, 7.46], [4.71, 7.21, 14.59], [10.74, 12.06, 7.9], [6.26, 14.66, 0.38], [8.76, 5.35, 2.3], [6.5, 0.08, 8.32], [13.32, 11.37, 10.34], [5.33, 7.98, 8.88], [4.06, 4.26, 10.99], [4.89, 12.66, 13.28], [4.95, 14.0, 2.71], [13.46, 14.16, 11.49], [12.01, 7.81, 2.86], [13.4, 3.85, 13.24]]}}, "density": {"method": "The volume that VASP's r²SCAN+rVV10 gave after the learned potential's quench.", "known_error": "It was about 4% under the measured density in 32 chalcogenide glasses and films.", "g_per_cm3": 5.19}, "thermal_conductivity": {"method": "Calculated by the harmonic theory of Allen and Feldman, in r²SCAN+rVV10 without spin, by our plane-wave PAW DFT code. That relaxed the cell's atoms again at its volume, to 0.003 eV/Å, and found its force constants by perturbation theory, at 300 eV and Γ. They were interpolated to 4×4×4 wavevectors. The long-ranged forces of the Born charges are left out in this cell, where the filled and empty levels at that k-point, which may be a defect's, lie within 0.5 eV, and the levels there are smeared by 0.05 eV. A mode's diffusivity sums its couplings to the others by the heat flux, and we gave that sum's delta function a Gaussian's standard deviation of 0.3 meV, which is four spacings of the lower half of the modes. The modes have Bose–Einstein statistics, and the structure is frozen at every temperature. Anharmonicity, the long free paths of sound waves, any electrons' heat and a film's interfaces are left out.", "known_error": "It usually reads low, and it failed its check on changes. For about 35 chalcogenide glasses and films at room temperature, it gave a median of about 0.75 of the measured value, and 0.6 to 1.15 for eight in ten. Most bulk selenides read about 0.7, as did Ge₂Sb₂Te₅, the best-measured film, while one laboratory's films and two Te-rich glasses mostly read high. It followed the changes among bulk Ge–Ga–Se glasses, but among like tellurides it did worse than assuming none. Other temperatures are unchecked, and many such glasses soften or crystallise below 600 K.", "cautions": ["Some of these results are doubtful; see the notes after them."], "at_300_k_w_per_m_k": 0.115, "along_x_y_and_z_at_300_k_w_per_m_k": [0.123, 0.112, 0.109], "by_temperature_w_per_m_k": {"100 K": 0.109, "150 K": 0.112, "200 K": 0.114, "250 K": 0.114, "300 K": 0.115, "400 K": 0.115, "500 K": 0.115, "600 K": 0.115}, "notes_on_the_results": {"cautions": ["In this cell, some interpolated modes away from Γ are imaginary, and are left out."]}}, "run_times": ["r²SCAN+rVV10 relaxation, perturbation theory and Allen–Feldman sums in our DFT code (96 atoms): 1,119 s on 16 vCPUs (AMD EPYC)."]}